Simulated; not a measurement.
{"material": "WS₂ on SbI₃", "family": "stacked monolayers of unlike semiconductors", "design": {"first": "SbI3", "second": "WS2"}, "what": "The band offsets of one monolayer on another. The barrier for an electron is the second sheet's conduction edge less the first's, and for a hole the first's valence edge less the second's. Where a sheet's two faces are of different elements, the one named last faces the other sheet. A polar sheet's free structure may be given either way up. No sheet's stability was tested. Structures are Cartesian, in Å.", "method": "Each free sheet is relaxed in r²SCAN+rVV10 within its structure type, after a rough relaxation in PBEsol. Its band edges against the vacuum are HSE06's, with r²SCAN's shift by spin–orbit coupling. A slightly strained common cell, relaxed in r²SCAN+rVV10, adds the dipole that joining makes. It stands for a twisted or incommensurate stack, on which the spacing and binding depend. The sheets' mixing of states and screening of each other are left out, as are excitons, and an alloy is one ordered cell. All is in VASP, without spin polarisation.", "check_against_measurements": {"summary": "No barrier for electrons was scored against a measurement in this family. Five between dichalcogenides of Mo, W or Pt were missed by 0.07 eV on average (Baranowski 2017, Li 2021, Catanzaro 2023, Zhao 2024, Zhang 2025). The one that was found for another sheet, from MoS₂ into BN, is converted from two measurements for holes that disagree (Xing 2020, Huberich 2026), and the calculation is 1.3 eV under their mean. The barrier for holes failed its check, mostly through doubtful measurements that it missed by up to 2.8 eV, as from WSe₂ into SnS₂ (Zribi 2019). It was 0.4 to 0.5 eV too small into BN from three dichalcogenides (Ulstrup 2019, Sushko 2020, Magorrian 2022), and 0.4 too large from MoSe₂ into PbI₂ (Xiao 2020). From WS₂ into GaS it is 0.97 eV, against 0.58 for stoichiometric GaS and 0.92 for a sulphur-poor film (Lu 2021). The least change below is a guess from those misses. No binding energy was checked.", "properties": {"barrier for electrons": {"bar": "unchecked", "least_change_taken_as_resolved": "0.6 eV"}}, "failed": {"barrier for holes": "an error in a change of 1.12 eV, against a bar of 0.35 and 1.07 for predicting no change, mostly through three doubtful measurements among nine"}}, "caution": "Some of these results are doubtful; see the notes after them.", "first": {"name": "SbI3", "formula": "SbI3", "structure_type": "a honeycomb of octahedra, like BiI₃", "edges_against_the_facing_vacuum_eV": {"r2SCAN": {"valence": -6.303, "conduction": -3.848}, "HSE06": {"valence": -6.57, "conduction": -3.783}, "HSE06_with_spin_orbit_shift": {"valence": -6.431, "conduction": -4.015}}, "edges_in_this_cell's_zone": ["0.33 Å⁻¹ from Γ", "Γ"], "gap_eV": 2.416, "least_direct_gap_eV": 2.592, "vacuum_rise_from_far_to_facing_side_eV": 0.0, "before_relaxing": {"symbols": ["I", "I", "I", "Sb", "I", "I", "Sb", "I"], "cell": [[7.034205, 0.0, 0.0], [-3.517102, 6.0918, 0.0], [0.0, 0.0, 17.204883]], "positions": [[1.172367, 2.0306, 7.0], [2.344735, 0.0, 10.204883], [4.68947, -0.0, 7.0], [0.0, 4.0612, 8.602441], [2.344735, 4.0612, 10.204883], [-2.344735, 4.0612, 7.0], [3.517102, 2.0306, 8.602441], [-1.172367, 2.0306, 10.204883]]}, "relaxed": {"symbols": ["I", "I", "I", "Sb", "I", "I", "Sb", "I"], "cell": [[7.439989, 0.0, 0.0], [-3.719994, 6.443219, 0.0], [0.0, 0.0, 17.555142]], "positions": [[1.267696, 2.195714, 7.0], [2.535392, 0.0, 10.555142], [4.904597, 0.0, 7.0], [0.0, 4.295479, 8.777571], [2.452298, 4.247505, 10.555142], [-2.452298, 4.247505, 7.0], [3.719994, 2.14774, 8.777571], [-1.267696, 2.195714, 10.555142]]}}, "second": {"name": "WS2", "formula": "WS2", "structure_type": "trigonal prisms, like MoS₂", "edges_against_the_facing_vacuum_eV": {"r2SCAN": {"valence": -5.894, "conduction": -3.929}, "HSE06": {"valence": -6.093, "conduction": -3.777}, "HSE06_with_spin_orbit_shift": {"valence": -5.878, "conduction": -3.834}}, "edges_in_this_cell's_zone": ["K", "K"], "gap_eV": 2.044, "least_direct_gap_eV": 2.044, "vacuum_rise_from_far_to_facing_side_eV": -0.0, "before_relaxing": {"symbols": ["S", "W", "S"], "cell": [[3.1702, 0.0, 0.0], [-1.5851, 2.745474, 0.0], [0.0, 0.0, 17.166287]], "positions": [[0.0, 1.830316, 7.0], [0.0, 0.0, 8.583144], [0.0, 1.830316, 10.166287]]}, "relaxed": {"symbols": ["S", "W", "S"], "cell": [[3.173337, 0.0, 0.0], [-1.586668, 2.74819, 0.0], [0.0, 0.0, 17.126216]], "positions": [[-0.0, 1.832127, 7.0], [-0.0, 0.0, 8.563108], [-0.0, 1.832127, 10.126216]]}}, "alignment": "type II, with electrons in SbI₃ and holes in WS₂, 1.81 eV apart", "barriers_from_first_into_second_eV": {"electron": 0.231, "hole": -0.603}, "stack": {"principal_strains": [[-0.0075, -0.0075], [0.0076, 0.0076]], "spacing_A": 3.581, "rigid_binding_meV_per_A2": 12.74, "rise_of_second_sheet_by_the_dipole_eV": 0.05, "before_relaxing": {"symbols": ["I", "I", "I", "Sb", "I", "I", "Sb", "I", "I", "I", "I", "Sb", "I", "I", "Sb", "I", "I", "I", "I", "Sb", "I", "I", "Sb", "I", "S", "W", "S", "S", "W", "S", "S", "W", "S", "S", "W", "S", "S", "W", "S", "S", "W", "S", "S", "W", "S", "S", "W", "S", "S", "W", "S", "S", "W", "S", "S", "W", "S", "S", "W", "S", "S", "W", "S", "S", "W", "S", "S", "W", "S", "S", "W", "S"], "cell": [[12.790256, 0.0, 0.0], [-6.395128, 11.076688, 0.0], [0.0, 0.0, 24.218358]], "positions": [[2.179326, 6.126225, 7.0], [-0.0, 4.86799, 10.555142], [-0.0, 2.516469, 7.0], [4.263418, 7.384459, 8.777571], [4.215802, 4.950465, 10.555142], [4.215802, 9.818454, 7.0], [2.13171, 3.69223, 8.777571], [2.179325, 8.642693, 10.555142], [-4.215803, 9.818454, 7.0], [6.395128, 8.56022, 10.555142], [6.395128, 6.208698, 7.0], [4.263418, 0.0, 8.777571], [-2.179326, 8.642694, 10.555142], [4.215802, 2.433995, 7.0], [-4.263418, 7.38446, 8.777571], [2.179326, 1.258234, 10.555142], [8.574454, 2.433995, 7.0], [6.395128, 1.175761, 10.555142], [-0.0, 9.900927, 7.0], [-2.13171, 3.69223, 8.777571], [10.61093, 1.258235, 10.555142], [-2.179326, 6.126225, 7.0], [8.526838, 1e-06, 8.777571], [8.574454, 4.950464, 10.555142], [-2.887564, 7.554459, 17.218358], [-4.486346, 8.477516, 15.65525], [-2.887564, 7.554459, 14.092142], [0.31, 7.554459, 17.218358], [-1.288782, 8.477516, 15.65525], [0.31, 7.554459, 14.092142], [3.507564, 7.554459, 17.218358], [1.908782, 8.477516, 15.65525], [3.507564, 7.554459, 14.092142], [6.705128, 7.554459, 17.218358], [5.106346, 8.477516, 15.65525], [6.705128, 7.554459, 14.092142], [-1.288782, 4.785287, 17.218358], [-2.887564, 5.708344, 15.65525], [-1.288782, 4.785287, 14.092142], [1.908782, 4.785287, 17.218358], [0.31, 5.708344, 15.65525], [1.908782, 4.785287, 14.092142], [5.106346, 4.785287, 17.218358], [3.507564, 5.708344, 15.65525], [5.106346, 4.785287, 14.092142], [8.30391, 4.785287, 17.218358], [6.705128, 5.708344, 15.65525], [8.30391, 4.785287, 14.092142], [0.31, 2.016115, 17.218358], [-1.288782, 2.939172, 15.65525], [0.31, 2.016115, 14.092142], [3.507564, 2.016115, 17.218358], [1.908782, 2.939172, 15.65525], [3.507564, 2.016115, 14.092142], [6.705128, 2.016115, 17.218358], [5.106346, 2.939172, 15.65525], [6.705128, 2.016115, 14.092142], [9.902693, 2.016115, 17.218358], [8.30391, 2.939172, 15.65525], [9.902693, 2.016115, 14.092142], [-4.486346, 10.323631, 17.218358], [0.31, 0.17, 15.65525], [-4.486346, 10.323631, 14.092142], [-1.288782, 10.323631, 17.218358], [3.507564, 0.17, 15.65525], [-1.288782, 10.323631, 14.092142], [1.908782, 10.323631, 17.218358], [6.705128, 0.17, 15.65525], [1.908782, 10.323631, 14.092142], [5.106346, 10.323631, 17.218358], [9.902692, 0.17, 15.65525], [5.106346, 10.323631, 14.092142]]}, "relaxed": {"symbols": ["I", "I", "I", "Sb", "I", "I", "Sb", "I", "I", "I", "I", "Sb", "I", "I", "Sb", "I", "I", "I", "I", "Sb", "I", "I", "Sb", "I", "S", "W", "S", "S", "W", "S", "S", "W", "S", "S", "W", "S", "S", "W", "S", "S", "W", "S", "S", "W", "S", "S", "W", "S", "S", "W", "S", "S", "W", "S", "S", "W", "S", "S", "W", "S", "S", "W", "S", "S", "W", "S", "S", "W", "S", "S", "W", "S"], "cell": [[12.790256, 0.0, 0.0], [-6.395128, 11.076688, 0.0], [0.0, 0.0, 24.276626]], "positions": [[2.171968, 6.13111, 7.000992], [0.005448, 4.877564, 10.581987], [-0.000356, 2.506651, 7.000021], [4.261458, 7.386055, 8.787943], [4.218112, 4.947055, 10.579227], [4.224174, 9.823412, 7.000681], [2.131642, 3.693706, 8.789068], [2.170758, 8.637729, 10.583161], [-4.224594, 9.823246, 7.0], [6.392483, 8.577435, 10.573313], [6.395906, 6.200606, 7.001378], [4.264507, -0.000597, 8.789055], [-2.168523, 8.642718, 10.582124], [4.22412, 2.438904, 7.000483], [-4.262749, 7.386278, 8.785635], [2.166924, 1.251187, 10.581266], [8.567746, 2.438872, 7.001395], [6.393114, 1.179659, 10.579055], [0.000468, 9.892268, 7.000982], [10.660394, 3.692098, 8.785565], [10.624461, 1.247485, 10.573037], [-2.171323, 6.130939, 7.001324], [8.527174, -0.002347, 8.787846], [8.570778, 4.948613, 10.569871], [-2.886006, 7.555893, 17.270618], [-4.486427, 8.476271, 15.714737], [-2.890355, 7.54748, 14.159825], [0.309624, 7.554029, 17.264399], [-1.289822, 8.477301, 15.709905], [0.306397, 7.552593, 14.151477], [3.506807, 7.554581, 17.267159], [1.90949, 8.476666, 15.707626], [3.510918, 7.55096, 14.152936], [6.703781, 7.557251, 17.273585], [5.105922, 8.476919, 15.712479], [6.704151, 7.54707, 14.166778], [-1.286333, 4.785269, 17.270465], [-2.887152, 5.707705, 15.720185], [-1.29459, 4.784822, 14.159566], [1.908435, 4.786062, 17.264538], [0.308703, 5.707673, 15.709894], [1.910937, 4.786256, 14.154912], [5.103068, 4.7861, 17.27446], [3.508535, 5.708204, 15.712741], [5.113881, 4.78486, 14.166976], [8.305154, 4.7865, 17.276626], [6.704664, 5.708181, 15.72498], [8.301941, 4.785156, 14.174873], [0.311285, 2.014982, 17.267343], [-1.289172, 2.938422, 15.714841], [0.308557, 2.016665, 14.152355], [3.504352, 2.014521, 17.2696], [1.908461, 2.938964, 15.710266], [3.510248, 2.017395, 14.159304], [6.704463, 2.012918, 17.274355], [5.106343, 2.938791, 15.720226], [6.708184, 2.022063, 14.167543], [9.90386, 2.013827, 17.273138], [8.303135, 2.939839, 15.72473], [9.895347, 2.019797, 14.167144], [-4.486331, 10.32476, 17.266787], [0.310801, 0.170309, 15.70973], [-4.485987, 10.321493, 14.15273], [-1.288803, 10.323847, 17.264659], [3.506901, 0.170078, 15.71043], [-1.287592, 10.326582, 14.154935], [1.908992, 10.322017, 17.26667], [6.705908, 0.170167, 15.713029], [1.908748, 10.328054, 14.15372], [5.107186, 10.324772, 17.264525], [9.901564, 0.170096, 15.712639], [5.106705, 10.324839, 14.154409]]}}, "notes_on_the_results": {"warnings": ["One barrier is too near zero for this method to settle the type of alignment."]}, "run_times": ["r²SCAN+rVV10 relaxation of a free sheet in VASP, on 5×5 k-points (8 atoms): 1,264 s on 16 vCPUs (Intel Xeon).", "r²SCAN and HSE06 bands of a free sheet in VASP, on 6×6 k-points (8 atoms): 118 s on 60 vCPUs (AMD EPYC).", "r²SCAN bands of a free sheet with spin–orbit coupling in VASP, on 6×6 k-points (8 atoms): 300 s on 60 vCPUs (Intel Xeon).", "r²SCAN+rVV10 relaxation of a free sheet in VASP, on 10×10 k-points (3 atoms): 177 s on 16 vCPUs (AMD EPYC).", "r²SCAN and HSE06 bands of a free sheet in VASP, on 18×18 k-points (3 atoms): 328 s on 16 vCPUs (AMD EPYC).", "r²SCAN bands of a free sheet with spin–orbit coupling in VASP, on 36×36 k-points (3 atoms): 400 s on 16 vCPUs (AMD EPYC).", "r²SCAN+rVV10 search for the stack's spacing in VASP, on 2×2 k-points (72 atoms): 6,041 s on 60 vCPUs (AMD EPYC).", "r²SCAN+rVV10 relaxation of the stack in VASP, on 2×2 k-points (72 atoms): 3,713 s on 60 vCPUs (AMD EPYC).", "r²SCAN+rVV10 energy and dipole of the stack in VASP, on 2×2 k-points (72 atoms): 915 s on 60 vCPUs (AMD EPYC).", "r²SCAN+rVV10 energy and dipole of the stack's lower sheet in VASP, on 2×2 k-points (24 atoms): 140 s on 60 vCPUs (Intel Xeon).", "r²SCAN+rVV10 energy and dipole of the stack's upper sheet in VASP, on 2×2 k-points (48 atoms): 612 s on 60 vCPUs (Intel Xeon)."]}